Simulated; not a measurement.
{"series": "A free film of monoclinic (P2₁/c) Hf0.5Zr0.5O2 with (111) faces, 5 layers of cations thick, at its crystal's own lattice, with n × (H2O taken up) on each face of the cell", "what_changes": "the number n", "about": "These values are gathered from the members' own records, and the series may have further members that aren't given here. A pair of members is compared in the methods that have both. The methods disagree on it if two put it in opposite orders, each by more than any stated margin, and it's otherwise too close to tell if one is within that margin. Signs are counted likewise. A percentage is null where the mean size is within the margin. Agreement between methods doesn't show that they're right.", "quantities": [{"quantity": "the mean surface energy of its two faces, against free H2O at 0 K, in J/m²", "methods_and_checks": ["Single points, in VASP unless another code is named, on r²SCAN+rVV10 structures that the learned potential PET-MAD searched, at 0 K with static nuclei. One-shot HSE06 is HSE06's energy and levels on r²SCAN+rVV10's orbitals, without self-consistency. r²SCAN+rVV10's adsorption energies of water, with no vibrations, against 10 heats measured on oxides' powders: 39% off on average (our mark is 25%), and 10 are too large in size; the changes between them are 59% off (mark 50%), and 26 of 33 go the right way. This missed our marks. r²SCAN+rVV10's adsorption energies of water and ammonia, with no vibrations, against 6 from thermal desorption off single faces of TiO2 and MgO: 24% off on average (our mark is 25%), and 5 are too large in size; the changes between them are 40% off (mark 50%), and 6 of 6 go the right way. This met our marks. r²SCAN+rVV10's surface energies with water, against 7 measured on powders: 62% off on average (our mark is 25%), and 0 are too large in size; the changes between them are 92% off (mark 50%), and 13 of 17 go the right way. This missed our marks. A search with twice the effort, from another seed, found a lower form, by over 0.02 J/m², in 3 of 34 films with an ending or moved ions that keep their phase. The largest gain was 0.09 J/m², or 8% of their mean surface energy. The records give the forms so found, but a film with no such start may have missed as much."], "members": [{"member": "n = 1", "r²SCAN+rVV10": 1.052, "r²SCAN": 0.865, "PBEsol": 0.802, "LDA": 0.907, "one-shot HSE06": 0.806}, {"member": "n = 2", "r²SCAN+rVV10": 0.493, "r²SCAN": 0.36, "PBEsol": 0.289, "LDA": 0.244, "one-shot HSE06": 0.363}, {"member": "n = 3", "r²SCAN+rVV10": 0.119, "r²SCAN": 0.035, "PBEsol": -0.025, "LDA": -0.205, "one-shot HSE06": 0.093}, {"member": "n = 4", "r²SCAN+rVV10": -0.161, "r²SCAN": -0.193, "PBEsol": -0.235, "LDA": -0.524, "one-shot HSE06": -0.068}, {"member": "n = 5", "note": "Some of its molecules are on no cation, and its levels depend on how those are turned, so they aren't compared.", "r²SCAN+rVV10": -0.439, "r²SCAN": -0.438, "PBEsol": -0.533, "LDA": -0.952, "one-shot HSE06": -0.286}, {"member": "n = 6", "note": "It lies on another cut of the crystal than the one that breaks the fewest bonds, on which it ended higher or left its phase. Its cut leaves part of a rumpled layer on each face, so each of its layers here joins parts of two. Like films may lie on either cut, and a difference between them can be mainly due to that. The bare film that its change counts from lies on another cut of the crystal, so that change includes rearranging the film from one cut to the other. Some of its molecules are on no cation, and its levels depend on how those are turned, so they aren't compared.", "r²SCAN+rVV10": -0.731, "r²SCAN": -0.692, "PBEsol": -0.78, "LDA": -1.321, "one-shot HSE06": -0.472}], "agreement": {"margin": 0.02, "all methods": {"on_each_member's_sign": {"agree": 5, "disagree": 1}, "on_each_pair's_order": {"agree": 15, "disagree": 0}}, "r²SCAN against r²SCAN+rVV10": {"on_each_member's_sign": {"agree": 6, "disagree": 0}, "on_each_pair's_order": {"agree": 15, "disagree": 0}, "mean_difference": -0.066, "mean_absolute_difference_as_percent_of_the_mean_size": 15.9, "mean_absolute_difference_in_changes_between_members_as_percent_of_their_mean_size": 13.2}, "PBEsol against r²SCAN+rVV10": {"on_each_member's_sign": {"agree": 5, "disagree": 1}, "on_each_pair's_order": {"agree": 15, "disagree": 0}, "mean_difference": -0.136, "mean_absolute_difference_as_percent_of_the_mean_size": 27.2, "mean_absolute_difference_in_changes_between_members_as_percent_of_their_mean_size": 12.1}, "LDA against r²SCAN+rVV10": {"on_each_member's_sign": {"agree": 5, "disagree": 1}, "on_each_pair's_order": {"agree": 15, "disagree": 0}, "mean_difference": -0.364, "mean_absolute_difference_as_percent_of_the_mean_size": 72.9, "mean_absolute_difference_in_changes_between_members_as_percent_of_their_mean_size": 25.5}, "one-shot HSE06 against r²SCAN+rVV10": {"on_each_member's_sign": {"agree": 6, "disagree": 0}, "on_each_pair's_order": {"agree": 15, "disagree": 0}, "mean_difference": 0.0172, "mean_absolute_difference_as_percent_of_the_mean_size": 30.3, "mean_absolute_difference_in_changes_between_members_as_percent_of_their_mean_size": 29.1}}}, {"quantity": "the film's energy over the compound's usual crystal, against free H2O at 0 K, in meV per cation", "methods_and_checks": ["Single points, in VASP unless another code is named, on r²SCAN+rVV10 structures that the learned potential PET-MAD searched, at 0 K with static nuclei. One-shot HSE06 is HSE06's energy and levels on r²SCAN+rVV10's orbitals, without self-consistency. r²SCAN+rVV10's adsorption energies of water, with no vibrations, against 10 heats measured on oxides' powders: 39% off on average (our mark is 25%), and 10 are too large in size; the changes between them are 59% off (mark 50%), and 26 of 33 go the right way. This missed our marks. r²SCAN+rVV10's adsorption energies of water and ammonia, with no vibrations, against 6 from thermal desorption off single faces of TiO2 and MgO: 24% off on average (our mark is 25%), and 5 are too large in size; the changes between them are 40% off (mark 50%), and 6 of 6 go the right way. This met our marks. r²SCAN+rVV10's surface energies with water, against 7 measured on powders: 62% off on average (our mark is 25%), and 0 are too large in size; the changes between them are 92% off (mark 50%), and 13 of 17 go the right way. This missed our marks. A search with twice the effort, from another seed, found a lower form, by over 0.02 J/m², in 3 of 34 films with an ending or moved ions that keep their phase. The largest gain was 0.09 J/m², or 8% of their mean surface energy. The records give the forms so found, but a film with no such start may have missed as much."], "members": [{"member": "n = 1", "r²SCAN+rVV10": 321.8, "r²SCAN": 264.4, "PBEsol": 245.3, "LDA": 277.2, "one-shot HSE06": 246.4}, {"member": "n = 2", "r²SCAN+rVV10": 150.8, "r²SCAN": 109.9, "PBEsol": 88.4, "LDA": 74.7, "one-shot HSE06": 111.1}, {"member": "n = 3", "r²SCAN+rVV10": 36.2, "r²SCAN": 10.7, "PBEsol": -7.5, "LDA": -62.8, "one-shot HSE06": 28.5}, {"member": "n = 4", "r²SCAN+rVV10": -49.1, "r²SCAN": -58.9, "PBEsol": -71.9, "LDA": -160.3, "one-shot HSE06": -20.7}, {"member": "n = 5", "note": "Some of its molecules are on no cation, and its levels depend on how those are turned, so they aren't compared.", "r²SCAN+rVV10": -134.3, "r²SCAN": -133.9, "PBEsol": -163.0, "LDA": -291.1, "one-shot HSE06": -87.3}, {"member": "n = 6", "note": "It lies on another cut of the crystal than the one that breaks the fewest bonds, on which it ended higher or left its phase. Its cut leaves part of a rumpled layer on each face, so each of its layers here joins parts of two. Like films may lie on either cut, and a difference between them can be mainly due to that. The bare film that its change counts from lies on another cut of the crystal, so that change includes rearranging the film from one cut to the other. Some of its molecules are on no cation, and its levels depend on how those are turned, so they aren't compared.", "r²SCAN+rVV10": -223.5, "r²SCAN": -211.5, "PBEsol": -238.5, "LDA": -403.8, "one-shot HSE06": -144.3}], "agreement": {"margin": 3.0, "all methods": {"on_each_member's_sign": {"agree": 5, "disagree": 1}, "on_each_pair's_order": {"agree": 15, "disagree": 0}}, "r²SCAN against r²SCAN+rVV10": {"on_each_member's_sign": {"agree": 6, "disagree": 0}, "on_each_pair's_order": {"agree": 15, "disagree": 0}, "mean_difference": -20.2, "mean_absolute_difference_as_percent_of_the_mean_size": 15.9, "mean_absolute_difference_in_changes_between_members_as_percent_of_their_mean_size": 13.3}, "PBEsol against r²SCAN+rVV10": {"on_each_member's_sign": {"agree": 5, "disagree": 1}, "on_each_pair's_order": {"agree": 15, "disagree": 0}, "mean_difference": -41.5, "mean_absolute_difference_as_percent_of_the_mean_size": 27.2, "mean_absolute_difference_in_changes_between_members_as_percent_of_their_mean_size": 12.0}, "LDA against r²SCAN+rVV10": {"on_each_member's_sign": {"agree": 5, "disagree": 1}, "on_each_pair's_order": {"agree": 15, "disagree": 0}, "mean_difference": -111.0, "mean_absolute_difference_as_percent_of_the_mean_size": 72.9, "mean_absolute_difference_in_changes_between_members_as_percent_of_their_mean_size": 25.4}, "one-shot HSE06 against r²SCAN+rVV10": {"on_each_member's_sign": {"agree": 6, "disagree": 0}, "on_each_pair's_order": {"agree": 15, "disagree": 0}, "mean_difference": 5.3, "mean_absolute_difference_as_percent_of_the_mean_size": 30.3, "mean_absolute_difference_in_changes_between_members_as_percent_of_their_mean_size": 29.2}}}, {"quantity": "the film's gap, in eV", "methods_and_checks": ["Single points, in VASP unless another code is named, on r²SCAN+rVV10 structures that the learned potential PET-MAD searched, at 0 K with static nuclei. One-shot HSE06 is HSE06's energy and levels on r²SCAN+rVV10's orbitals, without self-consistency. The crystals' ionisation energies in HSE06, one-shot or self-consistent, against 9 from photoemission on oxides and GaN: 7% off on average (our mark is 10%), and 3 are too large in size; the changes between them are 71% off (mark 50%), and 24 of 27 go the right way. This missed our marks. A search with twice the effort, from another seed, found a lower form, by over 0.02 J/m², in 3 of 34 films with an ending or moved ions that keep their phase. The largest gain was 0.09 J/m², or 8% of their mean surface energy. The records give the forms so found, but a film with no such start may have missed as much. With hydrogen on the faces, the levels depend on which of several nearly tied arrangements is lowest. In 33 of our first 94 watered films with several forms, those within 0.1 eV of each other differed by over 0.5 eV in the vacuum's step, and by up to 1.9 eV, or 30% of an ionisation energy. One-shot gaps are wider than self-consistent ones by 10% in TiO2, 32% in CeO2, and within 5% of them in our other compounds that had both."], "members": [{"member": "n = 1", "r²SCAN+rVV10": 4.37, "one-shot HSE06": 5.56}, {"member": "n = 2", "r²SCAN+rVV10": 4.39, "one-shot HSE06": 5.58}, {"member": "n = 3", "r²SCAN+rVV10": 4.42, "one-shot HSE06": 5.6}, {"member": "n = 4", "r²SCAN+rVV10": 4.41, "one-shot HSE06": 5.59}, {"member": "n = 5", "note": "Some of its molecules are on no cation, and its levels depend on how those are turned, so they aren't compared."}, {"member": "n = 6", "note": "It lies on another cut of the crystal than the one that breaks the fewest bonds, on which it ended higher or left its phase. Its cut leaves part of a rumpled layer on each face, so each of its layers here joins parts of two. Like films may lie on either cut, and a difference between them can be mainly due to that. The bare film that its change counts from lies on another cut of the crystal, so that change includes rearranging the film from one cut to the other. Some of its molecules are on no cation, and its levels depend on how those are turned, so they aren't compared."}], "agreement": {"margin": 0.05, "one-shot HSE06 against r²SCAN+rVV10": {"on_each_member's_sign": {"agree": 4, "disagree": 0}, "on_each_pair's_order": {"agree": 0, "disagree": 0, "too_close_to_tell": 6}, "mean_difference": 1.18, "mean_absolute_difference_as_percent_of_the_mean_size": 26.9, "mean_absolute_difference_in_changes_between_members_as_percent_of_their_mean_size": null}}}, {"quantity": "the crystal's ionisation energy through the film's faces, as their mean, in eV", "methods_and_checks": ["Single points, in VASP unless another code is named, on r²SCAN+rVV10 structures that the learned potential PET-MAD searched, at 0 K with static nuclei. One-shot HSE06 is HSE06's energy and levels on r²SCAN+rVV10's orbitals, without self-consistency. The crystals' ionisation energies in HSE06, one-shot or self-consistent, against 9 from photoemission on oxides and GaN: 7% off on average (our mark is 10%), and 3 are too large in size; the changes between them are 71% off (mark 50%), and 24 of 27 go the right way. This missed our marks. A search with twice the effort, from another seed, found a lower form, by over 0.02 J/m², in 3 of 34 films with an ending or moved ions that keep their phase. The largest gain was 0.09 J/m², or 8% of their mean surface energy. The records give the forms so found, but a film with no such start may have missed as much. With hydrogen on the faces, the levels depend on which of several nearly tied arrangements is lowest. In 33 of our first 94 watered films with several forms, those within 0.1 eV of each other differed by over 0.5 eV in the vacuum's step, and by up to 1.9 eV, or 30% of an ionisation energy. One-shot gaps are wider than self-consistent ones by 10% in TiO2, 32% in CeO2, and within 5% of them in our other compounds that had both."], "members": [{"member": "n = 1", "r²SCAN+rVV10": 7.09, "one-shot HSE06": 7.82}, {"member": "n = 2", "r²SCAN+rVV10": 6.86, "one-shot HSE06": 7.59}, {"member": "n = 3", "r²SCAN+rVV10": 6.71, "one-shot HSE06": 7.44}, {"member": "n = 4", "r²SCAN+rVV10": 6.35, "one-shot HSE06": 7.08}, {"member": "n = 5", "note": "Some of its molecules are on no cation, and its levels depend on how those are turned, so they aren't compared."}, {"member": "n = 6", "note": "It lies on another cut of the crystal than the one that breaks the fewest bonds, on which it ended higher or left its phase. Its cut leaves part of a rumpled layer on each face, so each of its layers here joins parts of two. Like films may lie on either cut, and a difference between them can be mainly due to that. The bare film that its change counts from lies on another cut of the crystal, so that change includes rearranging the film from one cut to the other. Some of its molecules are on no cation, and its levels depend on how those are turned, so they aren't compared."}], "agreement": {"margin": 0.05, "one-shot HSE06 against r²SCAN+rVV10": {"on_each_member's_sign": {"agree": 4, "disagree": 0}, "on_each_pair's_order": {"agree": 6, "disagree": 0}, "mean_difference": 0.73, "mean_absolute_difference_as_percent_of_the_mean_size": 10.8, "mean_absolute_difference_in_changes_between_members_as_percent_of_their_mean_size": 0.0}}}, {"quantity": "the energy of the change from the bare film, against free H2O at 0 K, in eV for each (H2O taken up)", "methods_and_checks": ["Single points, in VASP unless another code is named, on r²SCAN+rVV10 structures that the learned potential PET-MAD searched, at 0 K with static nuclei. One-shot HSE06 is HSE06's energy and levels on r²SCAN+rVV10's orbitals, without self-consistency. r²SCAN+rVV10's adsorption energies of water, with no vibrations, against 10 heats measured on oxides' powders: 39% off on average (our mark is 25%), and 10 are too large in size; the changes between them are 59% off (mark 50%), and 26 of 33 go the right way. This missed our marks. r²SCAN+rVV10's adsorption energies of water and ammonia, with no vibrations, against 6 from thermal desorption off single faces of TiO2 and MgO: 24% off on average (our mark is 25%), and 5 are too large in size; the changes between them are 40% off (mark 50%), and 6 of 6 go the right way. This met our marks. r²SCAN+rVV10's surface energies with water, against 7 measured on powders: 62% off on average (our mark is 25%), and 0 are too large in size; the changes between them are 92% off (mark 50%), and 13 of 17 go the right way. This missed our marks. A search with twice the effort, from another seed, found a lower form, by over 0.02 J/m², in 3 of 34 films with an ending or moved ions that keep their phase. The largest gain was 0.09 J/m², or 8% of their mean surface energy. The records give the forms so found, but a film with no such start may have missed as much."], "members": [{"member": "n = 1", "r²SCAN+rVV10": -1.807, "r²SCAN": -1.669, "PBEsol": -1.643, "LDA": -2.054, "one-shot HSE06": -1.492}, {"member": "n = 2", "r²SCAN+rVV10": -1.758, "r²SCAN": -1.607, "PBEsol": -1.606, "LDA": -2.04, "one-shot HSE06": -1.422}, {"member": "n = 3", "r²SCAN+rVV10": -1.554, "r²SCAN": -1.402, "PBEsol": -1.39, "LDA": -1.818, "one-shot HSE06": -1.224}, {"member": "n = 4", "r²SCAN+rVV10": -1.379, "r²SCAN": -1.225, "PBEsol": -1.204, "LDA": -1.607, "one-shot HSE06": -1.041}, {"member": "n = 5", "note": "Some of its molecules are on no cation, and its levels depend on how those are turned, so they aren't compared.", "r²SCAN+rVV10": -1.274, "r²SCAN": -1.13, "PBEsol": -1.145, "LDA": -1.547, "one-shot HSE06": -0.966}, {"member": "n = 6", "note": "It lies on another cut of the crystal than the one that breaks the fewest bonds, on which it ended higher or left its phase. Its cut leaves part of a rumpled layer on each face, so each of its layers here joins parts of two. Like films may lie on either cut, and a difference between them can be mainly due to that. The bare film that its change counts from lies on another cut of the crystal, so that change includes rearranging the film from one cut to the other. Some of its molecules are on no cation, and its levels depend on how those are turned, so they aren't compared.", "r²SCAN+rVV10": -1.21, "r²SCAN": -1.071, "PBEsol": -1.08, "LDA": -1.477, "one-shot HSE06": -0.9}], "agreement": {"margin": 0.03, "all methods": {"on_each_member's_sign": {"agree": 6, "disagree": 0}, "on_each_pair's_order": {"agree": 14, "disagree": 0, "too_close_to_tell": 1}}, "r²SCAN against r²SCAN+rVV10": {"on_each_member's_sign": {"agree": 6, "disagree": 0}, "on_each_pair's_order": {"agree": 15, "disagree": 0}, "mean_difference": 0.146, "mean_absolute_difference_as_percent_of_the_mean_size": 9.8, "mean_absolute_difference_in_changes_between_members_as_percent_of_their_mean_size": 2.7}, "PBEsol against r²SCAN+rVV10": {"on_each_member's_sign": {"agree": 6, "disagree": 0}, "on_each_pair's_order": {"agree": 15, "disagree": 0}, "mean_difference": 0.152, "mean_absolute_difference_as_percent_of_the_mean_size": 10.2, "mean_absolute_difference_in_changes_between_members_as_percent_of_their_mean_size": 7.5}, "LDA against r²SCAN+rVV10": {"on_each_member's_sign": {"agree": 6, "disagree": 0}, "on_each_pair's_order": {"agree": 14, "disagree": 0, "too_close_to_tell": 1}, "mean_difference": -0.26, "mean_absolute_difference_as_percent_of_the_mean_size": 17.4, "mean_absolute_difference_in_changes_between_members_as_percent_of_their_mean_size": 7.6}, "one-shot HSE06 against r²SCAN+rVV10": {"on_each_member's_sign": {"agree": 6, "disagree": 0}, "on_each_pair's_order": {"agree": 15, "disagree": 0}, "mean_difference": 0.323, "mean_absolute_difference_as_percent_of_the_mean_size": 21.6, "mean_absolute_difference_in_changes_between_members_as_percent_of_their_mean_size": 5.3}}}, {"quantity": "the mean surface stress, in N/m", "methods_and_checks": ["Single points, in VASP unless another code is named, on r²SCAN+rVV10 structures that the learned potential PET-MAD searched, at 0 K with static nuclei. One-shot HSE06 is HSE06's energy and levels on r²SCAN+rVV10's orbitals, without self-consistency. It hasn't been checked against measurements. A search with twice the effort, from another seed, found a lower form, by over 0.02 J/m², in 3 of 34 films with an ending or moved ions that keep their phase. The largest gain was 0.09 J/m², or 8% of their mean surface energy. The records give the forms so found, but a film with no such start may have missed as much."], "members": [{"member": "n = 1", "r²SCAN+rVV10": 2.8}, {"member": "n = 2", "r²SCAN+rVV10": 2.31}, {"member": "n = 3", "r²SCAN+rVV10": 0.7}, {"member": "n = 4", "r²SCAN+rVV10": 0.31}, {"member": "n = 5", "note": "Some of its molecules are on no cation, and its levels depend on how those are turned, so they aren't compared.", "r²SCAN+rVV10": -0.36}, {"member": "n = 6", "note": "It lies on another cut of the crystal than the one that breaks the fewest bonds, on which it ended higher or left its phase. Its cut leaves part of a rumpled layer on each face, so each of its layers here joins parts of two. Like films may lie on either cut, and a difference between them can be mainly due to that. The bare film that its change counts from lies on another cut of the crystal, so that change includes rearranging the film from one cut to the other. Some of its molecules are on no cation, and its levels depend on how those are turned, so they aren't compared.", "r²SCAN+rVV10": -0.53}]}]}